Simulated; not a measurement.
{"formula": "Fe2BP3O12", "space_group": "P6_3/m", "property": "the gap and the moments in a hybrid functional", "method": {"name": "a hybrid functional, starting from the crystal as relaxed in r²SCAN+U (U = 2.5 eV on Fe)", "program": "dft", "settings": {"hybrid": "r2SCAN0"}, "run_in": "r²SCAN0", "as_run": ["The DFT code calculated the crystal as relaxed in r²SCAN+U, with no atom moved and in its magnetic order, in r²SCAN0, which has 25% exact exchange at every range, with the rest of exchange and correlation from r²SCAN."], "in_general": "Bands and any moments are made self-consistent in the hybrid from the ground state's magnetic order, with atoms held and without spin–orbit coupling. The less a crystal screens, the more exact exchange it needs. In our tests against 125 nonmagnetic solids' measured gaps, HSE06 was mostly nearer where PBE0 gave under 5 eV, which averaged 0.5 too wide. PBE0 was nearer above. Beyond 6.5 eV both fell short. The DFT code gives the levels and the moments, and our own scripts find the band edges among them."}, "notes": ["The DFT code calculated the crystal as relaxed in r²SCAN+U, with no atom moved and in its magnetic order, in r²SCAN0, which has 25% exact exchange at every range, with the rest of exchange and correlation from r²SCAN."], "structure": {"cell": {"a": 8.037, "c": 7.44}, "sites": [["Fe", "4f", "1/3", "2/3", 0.0485], ["B", "2a", 0, 0, 0.25], ["P", "6h", 0.3601, 0.0452, 0.25], ["O", "6h", 0.0577, 0.1903, 0.25], ["O", "6h", 0.1251, 0.5219, 0.25], ["O", "12i", 0.1629, 0.7298, 0.5798]], "relaxed_in": "r²SCAN+U (U = 2.5 eV on Fe)", "starting_structure": "a measured one from the Crystallography Open Database"}, "values": {"band_gap_by_r²SCAN0_in_eV": 5.55}, "notes_on_the_results": {"notes": ["Band gap (r²SCAN0): 5.55 eV, indirect, from L to Γ. The least direct gap is 5.59 eV, at a point near k = (0.33, 0, 0.33). r²SCAN+U's own gap is 2.99 eV, and its least direct gap is 3.01 eV. Here k is in the reciprocal axes of the conventional cell.", "Moments in r²SCAN0: Fe 4.13 (4.02 before) μB, with a net moment of 0.00 μB per formula unit."]}, "run_times": {"this_calculation": ["r²SCAN0 single point with band energies (36 atoms, 3×3×3 k-mesh, bands at 4 k-points, spin-polarised): 89 s on 16 vCPUs (AMD EPYC)."]}}